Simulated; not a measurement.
{"formula": "Cs3Ho2Br9", "space_group": "R-3c", "property": "lattice thermal conductivity", "of": {"temperature_K": 300}, "method": {"name": "the phonons' Boltzmann equation with three-phonon, four-phonon and isotope scattering, and wave-like tunnelling between branches, on forces from r²SCAN+rVV10", "program": "Our DFT code, phono3py 4.13 and FourPhonon 1.3, with our own scripts for the force constants", "known_error": "In our test of r²SCAN near 300 K on 7 crystals with such strongly damped phonons, it was typically a factor of 1.4 from the measured value, and mostly too low."}, "notes": ["The conductivity is a mean over directions, for the perfect lattice as it is at 0 K, whether or not that survives to this temperature.", "The force constants were fitted to the forces in 50 randomly displaced supercells, with Born charges found by perturbation theory in our DFT code with r²SCAN.", "The strongest bonds set the cubic forces' share, which says little of a loosely held atom.", "The carriers' medians are weighted by the heat that each mode carries, and that of the free path needn't be the product of the other two. These medians follow whichever modes still carry the heat, so more scattering can raise them.", "Branches are counted from the lowest at each wavevector.", "The phonons' mesh has 225 wavevectors, and a listed mode's share of the heat is that of all its equivalent wavevectors together. The modes nearest Γ also stand for the longer waves that the mesh misses, so their shares, and those of the lowest frequencies, depend on the mesh. The four-phonon rates are sampled at random, so the lifetime and share of a mode that is scattered mostly that way can be far off.", "Tunnelling between branches is in the conductivity, and is left out of the shares of the heat and of the medians.", "The 4f levels of Ho, which scatter phonons and hold heat in a real crystal, are left out.", "An element's sites are numbered in the order in which the structure lists them.", "Wavevectors q are in the reciprocal axes of the conventional cell.", "Our tests of these vibrations against measurement had no crystal with a partly filled 4f shell in the core.", "The remaining notes are on the crystal's structure and ground state.", "Ho is calculated as trivalent, with its 4f electrons held in the core, so their moment and levels are left out. Its PAW file is pslibrary's, regenerated with an added f projector that was set by agreement with VASP.", "The gap in r²SCAN+rVV10 is usually too narrow, but the 4f levels that are left out, above all Pr's and Tb's, can really lie inside a wide gap, and make the real one narrower still."], "caution": "Some of these results are doubtful; see the notes after them.", "structure": {"cell": {"a": 13.473, "c": 19.093}, "sites": [["Cs", "18e", 0.3381, 0, 0.25], ["Ho", "12c", 0, 0, 0.1496], ["Br", "18e", 0.8411, 0, 0.25], ["Br", "36f", 0.0061, 0.1794, 0.4154]], "relaxed_in": "r²SCAN+rVV10", "starting_structure": "a measured one from the Crystallography Open Database"}, "values": {"conductivity_W_per_m_K": 0.31, "conductivity_by_axis_W_per_m_K": {"a": 0.29, "b": 0.29, "c": 0.35}, "isotopically_pure_conductivity_W_per_m_K": 0.31, "conductivity_in_100_nm_grains_W_per_m_K": 0.29, "conductivity_by_axis_within_one_100_nm_grain_W_per_m_K": {"a": 0.27, "b": 0.27, "c": 0.33}, "frequency_below_which_heat_is_carried_in_100_nm_grains_cm-1": {"50%": 24, "90%": 145}, "percent_of_heat_by_the_lowest_three_branches_in_100_nm_grains": 59, "lattice_thermal_diffusivity_mm2_per_s": 0.27, "isochoric_heat_capacity_MJ_per_m3_K": 1.14, "heat_carriers": {"median_free_path_nm": 5.7, "median_speed_km_per_s": 1.2, "median_lifetime_ps": 4.2, "percent_of_heat_capacity_that_carries_half_the_heat": 1.1}, "frequency_below_which_heat_is_carried_cm-1": {"50%": 22, "90%": 138}, "percent_of_heat_by_frequency_cm-1": {"0 to 20": 44, "20 to 40": 35, "40 to 60": 6, "60 to 80": 4, "80 to 100": 1, "100 to 120": 0, "120 to 140": 0, "140 to 160": 3, "160 to 180": 0, "180 to 200": 4, "over 200": 3}, "percent_of_heat_by_branch": {"1": 15, "2": 21, "3": 26, "4": 5, "5": 4, "6": 1, "7 to 84": 27}, "modes_that_carry_the_most_heat": [{"branch": 3, "at": "q = (1/5, 0, 0)", "equivalent_wavevectors": 6, "frequency_cm-1": 14, "speed_km_per_s": 2.5, "lifetime_ps": 15, "percent_of_heat": 8.5}, {"branch": 2, "at": "q = (1/5, 0, 0)", "equivalent_wavevectors": 6, "frequency_cm-1": 8, "speed_km_per_s": 1.4, "lifetime_ps": 21, "percent_of_heat": 4.2}, {"branch": 3, "at": "q = (1/5, 1/5, 1/3)", "equivalent_wavevectors": 12, "frequency_cm-1": 26, "speed_km_per_s": 2.0, "lifetime_ps": 4.5, "percent_of_heat": 2.7}, {"branch": 3, "at": "q = (0, 1/5, 1/3)", "equivalent_wavevectors": 6, "frequency_cm-1": 18, "speed_km_per_s": 2.1, "lifetime_ps": 6.5, "percent_of_heat": 2.5}, {"branch": 3, "at": "q = (1/5, 0, 1/3)", "equivalent_wavevectors": 6, "frequency_cm-1": 18, "speed_km_per_s": 2.1, "lifetime_ps": 6.4, "percent_of_heat": 2.5}, {"branch": 3, "at": "q = (1/5, 1/5, 0)", "equivalent_wavevectors": 6, "frequency_cm-1": 25, "speed_km_per_s": 2.3, "lifetime_ps": 5.6, "percent_of_heat": 2.2}, {"branch": 1, "at": "q = (1/5, 0, 0)", "equivalent_wavevectors": 6, "frequency_cm-1": 6, "speed_km_per_s": 1.0, "lifetime_ps": 20, "percent_of_heat": 2.1}, {"branch": 3, "at": "q = (0, 0, 1/3)", "equivalent_wavevectors": 2, "frequency_cm-1": 14, "speed_km_per_s": 2.3, "lifetime_ps": 10, "percent_of_heat": 2.1}], "heat_capacity_weighted_anharmonic_linewidth_percent_of_frequency": 5.7, "that_linewidth_without_four_phonon_scattering_percent": 3.5, "cubic_forces_at_classical_thermal_displacements_percent_of_harmonic": 24, "four_phonon_percent_of_heat_carrying_phonons_scattering": 19, "tunnelling_percent_of_conductivity": 36}, "ground_state": {"method": "r²SCAN+rVV10", "program": "our DFT code", "energy_above_hull_meV_per_atom": 0, "magnetic_order_without_4f_moments": "none"}, "notes_on_the_results": {"notes": ["The conductivity would be 20% higher without four-phonon scattering, and 1% higher in the relaxation-time approximation.", "Our own correction for the longest sound waves, which phono3py's mesh samples poorly, gives 8% of the conductivity.", "The grains' walls are taken to scatter every phonon. The conductivity in grains includes 0.11 W/(m K) of tunnelling, which was calculated again with the walls' scattering added to the modes' widths. The values by axis within one grain include tunnelling.", "Tunnelling isn't calculated again for the mean values without four-phonon scattering and with one isotope of each element, but is held at 0.11 W/(m K).", "By the fitted force constants, the lowest optical mode at Γ is 24 cm⁻¹, moving the atoms mostly perpendicular to c, with 96% of its kinetic energy on Br (62% on Br2 and 34% on Br1); and the lowest mode of the waves that double the cell, at q = (0, 1/2, 1), is 20 cm⁻¹, moving the atoms mostly along c, with 61% of its kinetic energy on Br (39% on Br2 and 22% on Br1) and 32% on Ho. Under 40 cm⁻¹ the fit can be off by tens of cm⁻¹, and can hide a weak instability. A mode can be low because its atoms are heavy, so these shares needn't show which atom is held most loosely.", "At 300 K its phonons are strongly damped. Heat then also shifts their frequencies, which is left out, and can change the value by a third or more.", "A separate calculation of its harmonic spectrum, by frozen waves, found no imaginary mode at its own wavevectors."]}, "run_times": {"this_property": ["Drawing of randomly displaced supercells: 3 s on 4 vCPUs (AMD EPYC).", "Our DFT code, r²SCAN+rVV10 single point, 54 runs: from 10 s (84 atoms, 1 k-point) to 65 s (140 atoms, 4 k-points) on 16 vCPUs (AMD EPYC), summing to 23 min.", "Our DFT code, r²SCAN DFPT permittivity and Born charges with their ground state (28 atoms, 3×3×3 k-mesh): 4.1 min on 16 vCPUs (AMD EPYC).", "phono3py and FourPhonon, phonon Boltzmann transport with three-phonon scattering and randomly sampled four-phonon processes, after a fit of force constants to given forces (28 atoms, 225 three-phonon q-points): 5.0 min on 16 vCPUs (AMD EPYC).", "Together these used 8.6 vCPU-hours."]}}